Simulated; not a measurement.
{"formula": "CaSnF6", "space_group": "R-3", "property": "point defect", "of": {"defect": "S on F's site"}, "method": {"name": "r²SCAN supercell at one k-point, searched from several starting structures in PBEsol, corrected for its size, and set against HSE06's band edges", "program": "VASP 6.6.1, with our DFT code for the band edges and the permittivity, and pydefect 0.10.1 for the correction", "known_error": "Twenty-four acceptors' levels were 0.26 eV from measured ones on average, and mostly too deep; formation energies were 0.5 eV off for Schottky and Frenkel pairs, nearly all in halides, and a like calculation of neutral oxygen vacancies was 0.8 eV off."}, "notes": ["Charges from +3 to −1 were calculated, in a supercell of 48 atoms whose images lie 10.0 Å apart. There, at one mean-value k-point, away from Γ, VASP relaxed 15 defect structures with PBEsol, and then, with r²SCAN, the best at each charge that the defect held. A relaxation stops, often at its first step in the second functional, once it is predicted to gain under 4 meV more in the first or 8 meV in the second, and that gain is counted. One that runs out of steps may have up to 50 meV left. The size correction (after Kumagai and Oba) uses a static permittivity of 4.6 to 4.9 by axis.", "Only the nearest neighbours are listed, so longer bonds may be left out.", "The remaining notes are on the crystal's structure and ground state.", "The gap of a halide in r²SCAN is typically 25 to 35% too narrow, by our tests."], "caution": "Some of these results are doubtful; see the notes after them.", "values": {"stable_charges": null, "transition_levels": null, "formation_energy_with_fermi_level_at_valence_band_top_eV": null, "formation_energy_with_fermi_level_in_mid_gap_eV": null}, "structure": {"cell": {"a": 5.678, "c": 14.707}, "sites": [["Ca", "3a", 0, 0, 0], ["Sn", "3b", 0, 0, 0.5], ["F", "18f", 0.0237, 0.4214, 0.2442]], "relaxed_in": "r²SCAN", "starting_structure": "a calculated one from the Materials Project"}, "ground_state": {"method": "r²SCAN", "program": "our DFT code", "energy_above_hull_meV_per_atom": 0, "magnetic_order": "none"}, "notes_on_the_results": {"notes": ["The band edges are HSE06's, by our DFT code, 8.1 eV apart. Aligned by the mean electrostatic potential, HSE06's valence-band top lies 1.12 eV below r²SCAN's, and its conduction-band bottom 0.32 eV above r²SCAN's, whose gap is 6.71 eV with the supercell's settings. These values leave out spin–orbit coupling, which hardly changes the ground state's gap. Unless it is said below, a deep level stays put while those edges move, so its depth changes by that edge's shift.", "The defect's levels aren't settled, since at a charge of +3 the whole cell rearranged. Started from the same rearrangement, the perfect supercell gains nothing that matters in PBEsol, so the rearrangement is the defect's own, and reaches too far for this cell.", "The study goes on without counting those runs of the defect, so none of the numbers below is settled. That leaves no calculated state at a charge of +3, though one there may be stable. It may lie far lower, so any formation energy below may be far too high, and any charge beyond those that were calculated is a guess. As the Fermi level rises through the gap, the defect's charge goes from +2 to +1, then 0, then −1. (+2/+1) lies 2.44 eV above the valence-band top and 5.70 eV below the conduction-band bottom. (+1/0) lies 3.43 eV above the valence-band top and 4.71 eV below the conduction-band bottom. (0/−1) lies 5.28 eV above the valence-band top and 2.87 eV below the conduction-band bottom. A missing state could only deepen the acceptor level.", "At a charge of −1, it has 1 Sn at 2.33 Å and 2 Ca at 2.74 to 3.20 Å, where F had 1 Sn at 1.97 Å and 1 Ca at 2.25 Å, and lies 1.0 Å off the site, and 2 F atoms have moved 0.7 Å away from the defect's site. At a charge of 0, with one unpaired electron and 88% of the atoms' spin on one S, it has 1 Sn at 2.38 Å and 1 Ca at 2.83 Å, where F had 1 Sn at 1.97 Å and 1 Ca at 2.25 Å, and lies 0.9 Å off the site. At a charge of +1, it has 1 F at 1.73 Å, where F had 1 Sn at 1.97 Å and 1 Ca at 2.25 Å (of which 1 Ca is now 2.96 Å away and 1 Sn is now 2.49 Å away), and lies 1.1 Å off the site, and one F atom has moved 1.1 Å towards the defect's site. At a charge of +2, with one unpaired electron and 75% of the atoms' spin on one S, it has 1 F at 1.65 Å, where F had 1 Sn at 1.97 Å and 1 Ca at 2.25 Å (of which 1 Ca is now 3.54 Å away and 1 Sn is now 2.68 Å away), and lies 1.5 Å off the site, and one F atom has moved 1.2 Å towards the defect's site.", "Formation energy, not settled: 1.92 eV with the Fermi level in mid-gap (−3.96 eV at the valence-band top and −0.95 eV at the conduction-band bottom), under the conditions of growth that favour the defect most, with chemical potentials, counted from the elements at 0 K, of 0.00 eV for S and −3.09 eV for F, in equilibrium with elemental S, solid CaF₂ from the Materials Project and solid SnS₂ from the Materials Project. Where the energy is below zero, the defect would form until it had moved the Fermi level.", "At a charge of −1 the defect can capture a hole from the valence-band top, which frees 5.28 eV. Its luminescence isn't settled, since its levels aren't, so these numbers are only for information. The atoms then move, by 5.7 amu^½ Å in mass-weighted distance, and give 1.48 eV to phonons, so the emission peaks at 3.80 eV. Of that relaxation, 0.62 eV is the correction for the cell's size, mostly for the ions' polarisation beyond it. The motion and its forces are only those within the cell. By the forces that set off that motion, the phonons' mean energy is 37 meV, and so the Huang–Rhys factor is 40. That makes the band 0.55 eV wide at half its height in the cold, and 0.70 eV at 300 K. The two states' parabolas cross 2.4 eV up, which is the classical barrier to capture without light. Any error in HSE06's gap passes into these energies.", "At a charge of +3 at least one starting structure didn't settle, or rearranged the whole cell, and is left out.", "These further numbers aren't settled. A state at a charge of +3 isn't counted, since the whole cell rearranged. If it is counted, then by r²SCAN's own states, at +3, +2, +1, 0 and −1, (+3/+1) lies 2.84 eV above the valence-band top."]}, "run_times": {"this_property": ["Our DFT code, r²SCAN single point (8 atoms, 4×4×4 k-mesh): 5 s on 4 vCPUs (AMD EPYC).", "Our DFT code, HSE06 single point (8 atoms, 50 k-points): 15 s on 16 vCPUs (AMD EPYC).", "Our DFT code, r²SCAN single point with band energies (8 atoms, 5×5×5 k-mesh, bands at 4 k-points): 6 s on 4 vCPUs (AMD EPYC).", "Our DFT code, r²SCAN DFPT Γ-point phonons, permittivity and Born charges with their ground state (8 atoms, 4×4×4 k-mesh, further k-points of its own for the field's response): 10 s on 16 vCPUs (AMD EPYC).", "pydefect, finite-size charge corrections, 18 runs: 2 to 3 s each on 4 vCPUs (AMD EPYC), summing to 53 s.", "Its runs, timed or not, include those on the perfect crystal, and any on an element, but not those behind its hull of competing phases."]}}